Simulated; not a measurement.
{"formula": "Sr4Ta2O9", "space_group": "P6_3/m", "property": "point defect", "of": {"defect": "O vacancy", "site": ["O", "12i", 0.0823, 0.3506, 0.6029]}, "method": {"name": "HSE06 supercell at one k-point, with the atoms held where r²SCAN left them after a search in PBEsol, and corrected for its size", "program": "VASP 6.6.1, with our DFT code for the band gap and the permittivities, and pydefect 0.10.1 for the correction", "known_error": "Seven anion vacancies' levels were 0.5 eV from measured ones on average."}, "notes": ["Charges from +2 to −2 were calculated, in a supercell of 90 atoms whose images lie 10.2 Å apart. There, at one mean-value k-point, away from Γ, VASP relaxed eleven defect structures with PBEsol, and then, with r²SCAN, the best at each charge that the defect held. A relaxation stops, often at its first step in the second functional, once it is predicted to gain under 4 meV more in the first or 8 meV in the second, and that gain is counted. One that runs out of steps may have up to 50 meV left. The size correction (after Kumagai and Oba) uses a static permittivity of 15 to 24 by axis. Of two sites it is on the one that is lowest at a charge of +2, by 0.11 eV in PBEsol. Its other charges were started only there, and on another site its levels may differ.", "Only the nearest neighbours are listed, so longer bonds may be left out.", "The remaining notes are on the crystal's structure and ground state.", "In a wide-gap oxide of Ti, V, Nb, Ta, Mo or W, the gap in r²SCAN is typically 0 to 15% below the measured edge of absorption, by our tests."], "caution": "Some of these results are doubtful; see the notes after them.", "values": {"host_band_gap_eV": 5.89, "stable_charges": [2, 1, 0, -1, -2], "transition_levels": [{"charges": "+2/+1", "above_valence_band_eV": 3.34, "below_conduction_band_eV": 2.55}, {"charges": "+1/0", "above_valence_band_eV": 4.0, "below_conduction_band_eV": 1.9}, {"charges": "0/-1", "above_valence_band_eV": 5.43, "below_conduction_band_eV": 0.46}, {"charges": "-1/-2", "above_valence_band_eV": 5.62, "below_conduction_band_eV": 0.28}]}, "structure": {"cell": {"a": 5.885, "c": 15.69}, "sites": [["Sr", "2a", 0, 0, 0.25], ["Sr", "2b", 0, 0, 0], ["Sr", "4f", "1/3", "2/3", 0.1375], ["Ta", "4f", "1/3", "2/3", 0.6548], ["O", "6h", 0.4495, 0.04, 0.25], ["O", "12i", 0.0823, 0.3506, 0.6029]], "relaxed_in": "r²SCAN", "starting_structure": "a calculated one from the Alexandria database"}, "ground_state": {"method": "r²SCAN", "program": "our DFT code", "energy_above_hull_meV_per_atom": 7, "magnetic_order": "none"}, "notes_on_the_results": {"notes": ["VASP then ran HSE06 on five of the defect's structures and on the perfect cell, with the atoms held. Those are the states that were stable in r²SCAN or might become so, and the hybrid hasn't tested any other charge. The valence-band top is the perfect cell's highest level, moved by r²SCAN's step from its k-point to the true top, and the gap of 5.9 eV is HSE06's by our DFT code. These values leave out spin–orbit coupling, which narrows the ground state's gap by 0.03 eV.", "As the Fermi level rises through the gap, the defect's charge goes from +2 to +1, then 0, then −1, then −2. (+2/+1) lies 3.34 eV above the valence-band top and 2.55 eV below the conduction-band bottom. (+1/0) lies 4.00 eV above the valence-band top and 1.90 eV below the conduction-band bottom. (0/−1) lies 5.43 eV above the valence-band top and 0.46 eV below the conduction-band bottom. (−1/−2) lies 5.62 eV above the valence-band top and 0.28 eV below the conduction-band bottom.", "Counting from the valence-band top, the study from r²SCAN's energies, in the same gap, has (+2/+1) at 3.31 eV; (+1/0) at 3.96 eV; (0/−1) at 5.32 eV; (−1/−2) at 5.63 eV.", "At a charge of +2, its nearest Ta (at first 1.89 Å away) moves about 0.3 Å outwards. At a charge of +1, with one unpaired electron and 58% of the atoms' spin on one Ta, its nearest Ta (at first 1.89 Å away) moves about 0.1 Å outwards. At a charge of 0, one O atom nearby moves 1.0 Å, and then has 1 Ta at 1.86 Å and 1 Sr at 2.46 Å. At a charge of −1, with one unpaired electron and 77% of the atoms' spin on two Ta, one O atom nearby moves 1.0 Å, and then has 1 Ta at 1.87 Å and 1 Sr at 2.47 Å. At a charge of −2, its nearest Ta (at first 1.89 Å away) moves about 0.1 Å outwards.", "That near the conduction-band bottom, and at so high a charge, (−1/−2) may not lie in the gap at all, given the error of the correction for the cell's size.", "The charge −1 is stable by only 0.10 eV, which is within this method's error, so it may not be stable at all. In the study in r²SCAN, the last electron at a charge of −1 and −2 is bound hardly more deeply, if at all, than one that traps itself in the perfect crystal, which gains 0.85 eV with its self-interaction avoided. So it may belong or pass to the host, and those charges may not be stable. In such a compound of Ta, HSE06's gap may be too wide as well as too narrow, and the levels' depths err with it.", "The remaining notes are on the crystal's structure and ground state.", "The crystal lies 7 meV per atom above another structure of this formula, one from Alexandria in space group P2_1/c."]}, "run_times": {"this_property": ["Our DFT code, HSE06 single point with band energies (30 atoms, 32 k-points, bands at 2 k-points): 2.7 min on 16 vCPUs (AMD EPYC).", "Our DFT code, r²SCAN single point with band energies (30 atoms, 50 k-points, bands at 4 k-points): 17 s on 4 vCPUs (AMD EPYC).", "Our DFT code, r²SCAN DFPT Γ-point phonons, permittivity and Born charges with their ground state (30 atoms, 32 k-points, further k-points of its own for the field's response): 62 s on 16 vCPUs (AMD EPYC).", "pydefect, finite-size charge corrections, 18 runs: 2 to 3 s each on 4 vCPUs, summing to 48 s.", "Its runs, timed or not, include those on the perfect crystal, and the semilocal search for the defect's structures."]}}